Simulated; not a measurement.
{"title": "Co-reactant's ligand exchange, on α-cristobalite SiO₂(101) with 4.9 single silanols per nm²: first Hf(NEt₂)₄ binds at O–H and loses NEt₂ as HNEt₂; and in this step H₂O replaces the grafted group's NEt₂ with OH, releasing HNEt₂, helped by one H₂O from the gas, which passes the proton on", "sort": "co-reactant's ligand exchange", "process": "Steps of this sort occur in a co-reactant's half-cycle of atomic layer deposition. These molecules and this surface are one of many combinations that were calculated for comparison, and need not be a working process.", "equation": "O–Hf(NEt₂)₃* + H₂O + H₂O → O–Hf(NEt₂)₂(OH)* + HNEt₂ + H₂O", "notation": "A star marks what is bound to the surface. The atoms before a grafted atom count the surface's hydrogens that its ligands have taken, and it may be bonded to more. NEt₂ is diethylamido. Energies from the gas include the helping molecule's own adsorption.", "surface": "α-cristobalite SiO₂(101) with 4.9 single silanols per nm², carrying the product of O–H* + Hf(NEt₂)₄ → O–Hf(NEt₂)₃* + HNEt₂. Its Hf atom is bonded to one O and one OH of the face's own", "molecules": ["Hf(NEt₂)₄, tetrakis(diethylamido)hafnium", "H₂O, water", "HNEt₂, diethylamine"], "series": [{"series": "on α-cristobalite SiO₂(101) with 4.9 single silanols per nm²: first M(NEt₂)₄ binds at O–H and loses NEt₂ as HNEt₂; and in this step H₂O replaces the grafted group's NEt₂ with OH, releasing HNEt₂, helped by one H₂O from the gas, which passes the proton on", "what_changes": "the central atom M", "here": "Hf"}, {"series": "on α-cristobalite SiO₂(101) with 4.9 single silanols per nm²: first HfL₄ binds at O–H and loses L as HL; and in this step H₂O replaces the grafted group's L with OH, releasing HL, helped by one H₂O from the gas, which passes the proton on", "what_changes": "the ligand L", "here": "NEt₂"}, {"series": "on α-cristobalite SiO₂(101) with 4.9 single silanols per nm²: first Hf(NEt₂)₄ binds at O–H and loses NEt₂ as HNEt₂; and in this step H₂O replaces the grafted group's NEt₂ with OH, releasing HNEt₂, with or without a helper, whose own adsorption counts in energies from the gas", "what_changes": "the helping molecule", "here": "one H₂O from the gas, which passes the proton on"}], "method": {"slab": "The slab was cut from the bulk crystal, with two sheets of tetrahedra. Its lowest layers are held at the bulk's places, and their cut bonds are capped with H. Its top was annealed with the learned potential PET-MAD-S 1.6, and r²SCAN+rVV10 then chose among several forms. The cell has r²SCAN+rVV10's own lattice constants. For this record DFT relaxed all but the 40 held atoms of the slab's 157 (HfSi₃₂C₁₂H₄₅N₃O₆₄), in a periodic cell of 12.86 by 12.86 Å at 99° (1.63 nm²) that is 27.5 Å high.", "dft": "Plane-wave PAW DFT in our DFT code, with a cutoff of 540 eV (around which the plane waves fade out), the Γ point alone, Gaussian smearing of 0.01 eV and a dipole correction. Each gas is one molecule in a box, at the same cutoff. Structures were converged on r²SCAN+rVV10's own forces, to 0.03 eV/Å unless a doubt says otherwise, by our optimiser, in which a learned potential only chooses the next point. Each energy is then a single point with a search for lower electronic states, magnetic ones included. The values in HSE06-D3(BJ), rev-vdW-DF2, RPBE and ωB97M-V are such single points on r²SCAN+rVV10's structures, and not those methods' own minima or saddles. RPBE has no dispersion term, so can put a state that dispersion binds, as it does a large adsorbed molecule, far too high.", "search": "Paths were searched with the potential PET-MAD (PET-MAD-S 1.6, learned from r²SCAN without spin), with D3(BJ) added. From 3 choices of reacting atoms it relaxed 267 poses with the bonds half made, tried to climb from 35 of them to saddles, and drove the bonds from 20 other starts, and found 48 paths, repeats included. A second learned potential made 171 further searches for saddles and relaxed 200 poses of the adsorbed gas. 5 of the lowest paths were then tried in DFT. The record gives one that runs downhill from the gas if there is one, and otherwise the lowest, preferring those without side reactions. Each saddle has a negative curvature in DFT, and was followed down on both sides. A lower path, or another reaction altogether, may exist. Any barrier between the gas and the path's start wasn't searched for in DFT.", "zero_point_terms": "They are harmonic, from the vibrations of 21 atoms at and around the reacting bonds, with all the others held. Each is for r²SCAN+rVV10's own states, and needn't suit a method whose value is between others. None is given for a value whose free molecule isn't wholly among those atoms.", "warnings": "The optimiser's points go through the program's interface for dynamics, which can warn of a trajectory's energy whenever the search jumps to an unrelated structure. A real change of electronic state at a given structure shows against its single point, and is then listed as a doubt."}, "known_errors": ["This sort of step missed our check against measurements. Against 4 measured apparent activation energies, of silanes with silica's OH and of water with Al–CH₃, with zero-point terms added, r²SCAN+rVV10 was off by 0.27 eV on average (31% of their mean size), and too low in 2. On the same structures the error was 0.26 eV (30%) in HSE06-D3(BJ), 0.28 eV (33%) in rev-vdW-DF2, 0.48 eV (56%) in RPBE. Of 5 differences over 0.3 eV between those cases, r²SCAN+rVV10 had the right sign in 3, and was off by 0.45 eV (55%) on average. One reference was measured in supercritical CO₂, and one is our slope through two measured rates. No barrier of a metal precursor, or on a nitride, was checked. As a rough test of energies, one molecule's ligand exchanges in r²SCAN+rVV10 released this share of a whole cycle's measured heat, which includes the film's condensation: 72% for Al₂O₃.", "In 97 random steps of this kind, searched with one potential, a second search with twice the tries found a path more than 0.1 eV lower, or one with no barrier, in 16, where barriers averaged 0.9 eV. Three slower ones hadn't ended, and neither search can find a mechanism that wasn't among its routes.", "On our structures, mostly of non-metals, VASP's single points repeated 133 of r²SCAN+rVV10's barriers to 0.008 eV on average (1% of their mean size), and 159 reaction energies to 0.012 eV (1%). A finer k-mesh moved such values by under 0.01 eV on average (under 1%), and by 0.17 eV at most.", "Energies are electronic ones, extrapolated to no smearing, with no zero-point, thermal or entropy terms and no spin–orbit coupling. They hold for this slab and coverage, and the slab's size wasn't varied for this case."], "doubts": ["Some of these results are doubtful; see the notes after them."], "reacting_bonds": {"site_and_mechanism": "at the grafted Hf, with H₂O passing the proton on", "bonds_to_form": ["H159–O161", "H162–N130", "Hf112–O158"], "bonds_to_break": ["O161–H162", "O158–H159"], "bonds_free_to_break_or_stay": ["Hf112–N130"]}, "outcome": "One saddle was found on the path. The path's largest rise is from the path's end to the products apart.", "values": [{"quantity": "barrier", "definition": "The energy of the saddle less that of the adsorbed complex. The path itself starts 0.34 eV above the latter, and no barrier between those two was calculated.", "eV": {"r²SCAN+rVV10": 0.37, "HSE06-D3(BJ)": 0.49, "rev-vdW-DF2": 0.43, "RPBE": 0.56, "ωB97M-V": 0.43}, "agreement": "The slab's 4 methods with dispersion span 0.12 eV, or 32% of r²SCAN+rVV10's value.", "zero_point_term_to_add_eV": {"r²SCAN+rVV10": -0.08}}, {"quantity": "saddle's energy from the gas", "definition": "The energy of the saddle less that of the reactants apart. It's negative where the saddle lies below the gas's level.", "eV": {"r²SCAN+rVV10": -0.79, "HSE06-D3(BJ)": -0.64, "rev-vdW-DF2": -0.67, "RPBE": -0.07, "ωB97M-V": -0.6}, "agreement": "The slab's 4 methods with dispersion agree on the sign, and span 0.19 eV, or 24% of r²SCAN+rVV10's value. RPBE, without dispersion, has the same sign as r²SCAN+rVV10.", "zero_point_term_to_add_eV": {"r²SCAN+rVV10": 0.13}}, {"quantity": "reverse barrier", "definition": "The energy of the saddle less that of the path's end.", "eV": {"r²SCAN+rVV10": 0.75, "HSE06-D3(BJ)": 0.79, "rev-vdW-DF2": 0.72, "RPBE": 0.85, "ωB97M-V": 0.87}, "agreement": "The slab's 4 methods with dispersion span 0.15 eV, or 20% of r²SCAN+rVV10's value.", "zero_point_term_to_add_eV": {"r²SCAN+rVV10": -0.15}}, {"quantity": "largest rise", "definition": "Each method's own largest rise from one state to a later one, between the reactants and the products, among the states that it calculated. In r²SCAN+rVV10 it's from the path's end to the products apart.", "eV": {"r²SCAN+rVV10": 1.15, "HSE06-D3(BJ)": 1.01, "rev-vdW-DF2": 0.96, "RPBE": 0.56, "ωB97M-V": 1.14}, "agreement": "The slab's 4 methods with dispersion span 0.19 eV, or 17% of r²SCAN+rVV10's value."}, {"quantity": "adsorption energy", "definition": "The energy of the adsorbed complex less that of the reactants apart. It's negative where the gas binds, before it reacts. Only places near the reacting sites were searched.", "eV": {"r²SCAN+rVV10": -1.16, "HSE06-D3(BJ)": -1.13, "rev-vdW-DF2": -1.1, "RPBE": -0.63, "ωB97M-V": -1.03}, "agreement": "The slab's 4 methods with dispersion agree on the sign, and span 0.13 eV, or 11% of r²SCAN+rVV10's value. RPBE, without dispersion, has the same sign as r²SCAN+rVV10.", "zero_point_term_to_add_eV": {"r²SCAN+rVV10": 0.21}}, {"quantity": "reaction energy", "definition": "The energy of the products apart less that of the reactants apart. It's negative where the step releases energy. The surface after was relaxed from this path's end, and may not be in its lowest form.", "eV": {"r²SCAN+rVV10": -0.39, "HSE06-D3(BJ)": -0.42, "rev-vdW-DF2": -0.43, "RPBE": -1.45, "ωB97M-V": -0.32}, "agreement": "The slab's 4 methods with dispersion agree on the sign, and span 0.11 eV, or 28% of r²SCAN+rVV10's value. RPBE, without dispersion, has the same sign as r²SCAN+rVV10."}, {"quantity": "reaction energy to the lowest product found", "definition": "The same equation's energy, to the lowest product of a separate search over sites and conformers, which a learned potential proposed and DFT relaxed. No path to that product was calculated. This case's series take this value. Its route or site, before it relaxed: at the grafted Hf, with H₂O passing the proton on. In it Hf112 is bonded to O98, O158, N130, N145 and O104; O158 is bonded to H160 and Hf112.", "eV": {"r²SCAN+rVV10": -0.59, "HSE06-D3(BJ)": -0.56, "rev-vdW-DF2": -0.57, "RPBE": -1.46, "ωB97M-V": -0.51}, "agreement": "The slab's 4 methods with dispersion agree on the sign, and span 0.08 eV, or 14% of r²SCAN+rVV10's value. RPBE, without dispersion, has the same sign as r²SCAN+rVV10."}, {"quantity": "reaction energy before anything leaves", "definition": "The energy of the path's end less that of the reactants apart.", "eV": {"r²SCAN+rVV10": -1.54, "HSE06-D3(BJ)": -1.43, "rev-vdW-DF2": -1.39, "RPBE": -0.93, "ωB97M-V": -1.46}, "agreement": "The slab's 4 methods with dispersion agree on the sign, and span 0.15 eV, or 10% of r²SCAN+rVV10's value. RPBE, without dispersion, has the same sign as r²SCAN+rVV10.", "zero_point_term_to_add_eV": {"r²SCAN+rVV10": 0.28}}, {"quantity": "desorption energy of what leaves", "definition": "The energy of the products apart less that of the path's end. It includes the surface's relaxation afterwards, and no barrier to it was searched for.", "eV": {"r²SCAN+rVV10": 1.15, "HSE06-D3(BJ)": 1.01, "rev-vdW-DF2": 0.96, "RPBE": -0.52, "ωB97M-V": 1.14}, "agreement": "The slab's 4 methods with dispersion agree on the sign, and span 0.19 eV, or 17% of r²SCAN+rVV10's value. RPBE, without dispersion, has the opposite sign to r²SCAN+rVV10."}], "rate_constants": {"about": "log₁₀ of rates in s⁻¹ over one saddle at one site, by harmonic transition-state theory. Each takes its method's energies, and r²SCAN+rVV10's quantum vibrations of the atoms that the zero-point terms cover, with those under 50 cm⁻¹ raised to that. The spread is that of the methods with dispersion. It isn't the whole error, since tunnelling, other paths, anharmonic motion and the other atoms' entropy are left out. None is given where a barrier is too low for the theory, or from a molecule that the method binds by under 3kT. They haven't been checked against measurements, and aren't rates of growth or etching.", "tables": [{"of": "From the adsorbed complex over the saddle. The molecule can desorb instead, so this doesn't rank gases by how readily they react. The products lie above this saddle, so the whole step can be far slower.", "rates": [{"celsius": 100, "log10_per_second": {"r²SCAN+rVV10": 7.9, "HSE06-D3(BJ)": 6.3, "rev-vdW-DF2": 7.1, "RPBE": 5.3, "ωB97M-V": 7.1}, "spread_in_decades": 1.6}, {"celsius": 200, "log10_per_second": {"r²SCAN+rVV10": 8.7, "HSE06-D3(BJ)": 7.4, "rev-vdW-DF2": 8.1, "RPBE": 6.7, "ωB97M-V": 8.1}, "spread_in_decades": 1.3}, {"celsius": 300, "log10_per_second": {"r²SCAN+rVV10": 9.3, "HSE06-D3(BJ)": 8.2, "rev-vdW-DF2": 8.7, "RPBE": 7.6, "ωB97M-V": 8.7}, "spread_in_decades": 1.1}, {"celsius": 400, "log10_per_second": {"r²SCAN+rVV10": 9.6, "HSE06-D3(BJ)": 8.7, "rev-vdW-DF2": 9.1, "RPBE": 8.2, "ωB97M-V": 9.1}, "spread_in_decades": 0.9}]}, {"of": "Backwards from the path's end over the saddle. The molecule can desorb instead, so this doesn't rank gases by how readily they react.", "rates": [{"celsius": 100, "log10_per_second": {"r²SCAN+rVV10": 4.4, "HSE06-D3(BJ)": 3.9, "rev-vdW-DF2": 4.8, "RPBE": null, "ωB97M-V": 2.8}, "spread_in_decades": 2.0}, {"celsius": 200, "log10_per_second": {"r²SCAN+rVV10": 6.2, "HSE06-D3(BJ)": 5.7, "rev-vdW-DF2": 6.4, "RPBE": null, "ωB97M-V": 4.9}, "spread_in_decades": 1.5}, {"celsius": 300, "log10_per_second": {"r²SCAN+rVV10": 7.3, "HSE06-D3(BJ)": 6.9, "rev-vdW-DF2": 7.5, "RPBE": null, "ωB97M-V": 6.3}, "spread_in_decades": 1.2}, {"celsius": 400, "log10_per_second": {"r²SCAN+rVV10": 8.1, "HSE06-D3(BJ)": 7.8, "rev-vdW-DF2": 8.3, "RPBE": null, "ωB97M-V": 7.2}, "spread_in_decades": 1.1}]}]}, "notes": ["The first path began above the adsorbed complex, and had its top at -0.73 eV from the reactants apart in r²SCAN+rVV10. So the potential also drove the step's bonds from that complex, and DFT tried the lowest of those paths. This record gives the second path. The first's last energy is -1.36 eV."], "states": {"about": "All of these are r²SCAN+rVV10's, unless a key names another method. An atom's number is its place in the cell, and a bonded neighbour is any atom within about 1.3 times the sum of the covalent radii, which at a saddle can be a mere contact. Energies count from the surface before the step, with any arriving gas far away. An imaginary wavenumber is from DFT's curvature along a direction that the optimiser's model gave, so its size is a lower limit. Stiff vibrations are the harmonic ones above 1300 cm⁻¹, of the atoms around the reacting bonds alone. A slab's gap and edges are those of the whole thin slab at its k-points, surface states and underside included, so they aren't the material's own. Where a molecule has no bound empty level, its LUMO is a state of its box. The dipole is the whole cell's, and is positive where its positive end is on top.", "in_order": [{"state": "the surface before the step", "is": "a minimum", "lengths_Å": {"Hf112–N130": 2.02}, "bonded_neighbours_Å": {"Hf112": "O98 1.99, O104 2.52, N130 2.02, N145 2.05, N115 2.12", "N130": "C131 1.46, C129 1.46, Hf112 2.02"}, "bader_charges_e": {"Hf112": 2.51, "N130": -1.24}, "gap_eV": {"r²SCAN+rVV10": 3.78, "HSE06-D3(BJ)": 4.58}, "band_edges_from_the_vacuum_eV": {"r²SCAN+rVV10": {"highest_filled": -4.93, "lowest_empty": -1.16}, "HSE06-D3(BJ)": {"highest_filled": -5.55, "lowest_empty": -0.97}}, "dipole_e_Å": 0.32}, {"state": "the first arriving gas", "is": "a molecule of H₂O", "lengths_Å": {"O158–H159": 0.96}, "stiff_vibrations_per_cm": [1642, 3811, 3913], "bonded_neighbours_Å": {"O158": "H159 0.96, H160 0.96", "H159": "O158 0.96"}, "bader_charges_e": {"O158": -1.13, "H159": 0.57}, "homo_lumo_gap_eV": {"r²SCAN+rVV10": 7.22, "HSE06-D3(BJ)": 7.97}}, {"state": "the second arriving gas", "is": "a molecule of H₂O", "lengths_Å": {"O161–H162": 0.96}, "stiff_vibrations_per_cm": [1642, 3811, 3913], "bonded_neighbours_Å": {"O161": "H162 0.96, H163 0.96", "H162": "O161 0.96"}, "bader_charges_e": {"O161": -1.13, "H162": 0.57}, "homo_lumo_gap_eV": {"r²SCAN+rVV10": 7.22, "HSE06-D3(BJ)": 7.97}}, {"state": "the adsorbed complex", "is": "a minimum off the path, the lowest that was found with the gas whole, which may lie at another site", "energy_eV": -1.16, "lengths_Å": {"H159–O161": 1.66, "O161–H162": 0.96, "O158–H159": 0.99, "O158–H110": 1.68, "O158–H102": 1.85}, "bonded_neighbours_Å": {"H102": "O99 0.97", "H110": "O106 0.98", "O158": "H160 0.96, H159 0.99", "H159": "O158 0.99", "O161": "H162 0.96, H163 0.97", "H162": "O161 0.96"}, "bader_charges_e": {"H102": 0.65, "H110": 0.66, "O158": -1.22, "H159": 0.65, "O161": -1.19, "H162": 0.59, "sum over the atoms from the gas": 0.04}, "gap_eV": {"r²SCAN+rVV10": 3.8, "HSE06-D3(BJ)": 4.52}, "dipole_e_Å": 0.52}, {"state": "the path's start", "is": "a minimum", "energy_eV": -0.82, "lengths_Å": {"H159–O161": 1.71, "H162–N130": 1.76, "Hf112–O158": 2.36, "O161–H162": 1.01, "O158–H159": 0.98, "Hf112–N130": 2.11}, "other_bonds_since_the_reactants": "O104–Hf112 parted"}, {"state": "the saddle", "is": "a saddle", "energy_eV": -0.79, "lengths_Å": {"H159–O161": 1.59, "H162–N130": 1.42, "Hf112–O158": 2.31, "O161–H162": 1.13, "O158–H159": 1.0, "Hf112–N130": 2.17}, "angles_deg": {"H162–O161–H159": 80, "O158–H159–O161": 156, "O161–H162–N130": 178, "Hf112–N130–H162": 106, "H159–O158–Hf112": 115, "N130–Hf112–O158": 80}, "imaginary_wavenumber_per_cm": 387, "bonded_neighbours_Å": {"Hf112": "O98 2.01, O158 2.31, N145 2.02, N115 2.07, N130 2.17", "N130": "C129 1.48, C131 1.48, Hf112 2.17", "O158": "H160 0.97, H159 1.00, Hf112 2.31", "H159": "O158 1.00", "O161": "H163 0.96, H162 1.13", "H162": "O161 1.13"}, "bader_charges_e": {"Hf112": 2.54, "N130": -1.24, "O158": -1.28, "H159": 0.65, "O161": -1.22, "H162": 0.58}, "gap_eV": {"r²SCAN+rVV10": 3.89, "HSE06-D3(BJ)": 4.63}, "dipole_e_Å": 0.56, "other_bonds_since_the_reactants": "O104–Hf112 parted"}, {"state": "the path's end", "is": "a minimum", "energy_eV": -1.54, "lengths_Å": {"H159–O161": 0.99, "H162–N130": 1.02, "Hf112–O158": 2.08, "O161–H162": 2.91, "O158–H159": 1.66, "Hf112–N130": 2.36}, "bonded_neighbours_Å": {"Hf112": "O98 2.01, O158 2.08, N145 2.02, N115 2.08, N130 2.36, C114 2.77", "N130": "H162 1.02, C129 1.49, C131 1.50, Hf112 2.36", "O158": "H160 0.96, Hf112 2.08", "H159": "O161 0.99", "O161": "H163 0.96, H159 0.99", "H162": "N130 1.02"}, "bader_charges_e": {"Hf112": 2.54, "N130": -1.11, "O158": -1.29, "H159": 0.63, "O161": -1.24, "H162": 0.41}, "gap_eV": {"r²SCAN+rVV10": 4.02, "HSE06-D3(BJ)": 4.79}, "dipole_e_Å": 0.6, "other_bonds_since_the_reactants": "O104–Hf112 parted"}, {"state": "the surface after the step", "is": "a minimum", "lengths_Å": {"Hf112–O158": 2.01}, "stiff_vibrations_per_cm": [3753, 3760, 3853], "bonded_neighbours_Å": {"Hf112": "O98 1.99, O158 2.01, O105 2.58, N145 2.01, N115 2.03, C144 2.84", "O158": "H160 0.96, Hf112 2.01"}, "bader_charges_e": {"Hf112": 2.55, "O158": -1.26}, "gap_eV": {"r²SCAN+rVV10": 3.95, "HSE06-D3(BJ)": 4.71}, "band_edges_from_the_vacuum_eV": {"r²SCAN+rVV10": {"highest_filled": -5.07, "lowest_empty": -1.13}, "HSE06-D3(BJ)": {"highest_filled": -5.7, "lowest_empty": -0.99}}, "dipole_e_Å": 0.42, "other_bonds_since_the_reactants": "O105–Hf112 formed, and O104–Hf112 parted"}, {"state": "the first leaving gas", "is": "a molecule of C₄H₁₁N", "lengths_Å": {"H162–N130": 1.02}, "bonded_neighbours_Å": {"N130": "H162 1.02, C131 1.45, C129 1.45", "H162": "N130 1.02"}, "bader_charges_e": {"N130": -1.04, "H162": 0.33}, "homo_lumo_gap_eV": {"r²SCAN+rVV10": 5.15, "HSE06-D3(BJ)": 5.58}}, {"state": "the second leaving gas", "is": "a molecule of H₂O", "lengths_Å": {"H159–O161": 0.96}, "stiff_vibrations_per_cm": [1641, 3811, 3912], "bonded_neighbours_Å": {"H159": "O161 0.96", "O161": "H163 0.96, H159 0.96"}, "bader_charges_e": {"H159": 0.57, "O161": -1.13}, "homo_lumo_gap_eV": {"r²SCAN+rVV10": 7.22, "HSE06-D3(BJ)": 7.97}}]}, "structures": {"about": "Positions in Å of the reacting groups and the atoms that hold them, with the vacuum along +z. The slab is periodic in its plane, so two bonded atoms may be printed a cell apart. The minima and saddles are r²SCAN+rVV10's.", "the path's start": "O98 1.19 11.28 13.83; Hf112 0.67 11.06 15.76; C114 2.92 12.98 15.91; N115 1.52 12.88 16.34; C128 -3.47 11.88 15.67; C129 -1.99 12.21 15.83; N130 -1.20 11.32 16.69; C131 -1.60 11.31 18.10; C132 -2.02 12.64 18.70; H133 -3.62 10.91 15.20; H134 -3.98 11.87 16.63; H135 -3.95 12.63 15.04; H136 -1.90 13.25 16.16; H137 -1.53 12.19 14.82; H138 -0.76 10.90 18.68; H139 -2.44 10.61 18.27; H140 -2.95 13.01 18.27; H141 -2.19 12.52 19.78; H142 -1.26 13.41 18.57; N145 1.79 9.69 16.74; O158 -0.36 9.23 14.69; H159 -1.11 8.80 15.16; H160 -0.58 9.21 13.74; O161 -2.42 8.87 16.25; H162 -2.00 9.77 16.44; H163 -2.38 8.36 17.06", "the saddle": "O98 1.19 11.25 13.84; Hf112 0.65 10.94 15.76; C114 2.83 12.78 16.04; N115 1.43 12.72 16.46; C128 -3.56 11.85 15.69; C129 -2.06 12.08 15.84; N130 -1.32 11.11 16.66; C131 -1.61 11.15 18.12; C132 -2.05 12.48 18.70; H133 -3.77 10.90 15.19; H134 -4.05 11.82 16.66; H135 -4.00 12.65 15.11; H136 -1.89 13.10 16.20; H137 -1.61 12.06 14.83; H138 -0.71 10.80 18.64; H139 -2.39 10.41 18.35; H140 -3.02 12.80 18.31; H141 -2.14 12.38 19.78; H142 -1.33 13.28 18.51; N145 1.76 9.56 16.72; O158 -0.42 9.19 14.68; H159 -1.22 8.83 15.16; H160 -0.62 9.17 13.73; O161 -2.47 8.89 16.14; H162 -1.97 9.87 16.39; H163 -2.44 8.31 16.91", "the path's end": "O98 1.33 11.30 13.81; Hf112 0.82 10.92 15.71; C114 2.80 12.83 16.06; N115 1.41 12.76 16.51; C128 -3.49 11.55 16.03; C129 -2.05 12.02 16.13; N130 -1.18 11.14 16.95; C131 -1.31 11.23 18.44; C132 -1.94 12.50 18.98; H133 -3.53 10.54 15.60; H134 -3.98 11.52 17.01; H135 -4.07 12.21 15.38; H136 -1.99 13.04 16.53; H137 -1.63 12.06 15.12; H138 -0.31 11.11 18.86; H139 -1.90 10.38 18.78; H140 -2.98 12.61 18.68; H141 -1.91 12.46 20.07; H142 -1.40 13.40 18.68; N145 2.01 9.53 16.56; O158 -0.59 9.60 14.96; H159 -1.57 8.33 15.39; H160 -0.70 9.51 14.01; O161 -2.24 7.62 15.60; H162 -1.47 10.20 16.70; H163 -1.78 6.79 15.39"}, "notes_on_the_results": {"doubts": ["Another proposed path, which might be lower, came to nothing in DFT. The path has a hump, at which no saddle was found.", "One of the potential's lowest adsorbed complexes reacted as DFT relaxed it, by this step or another, so there may be a way with no barrier, or a deeper well before the saddle."]}, "run_times": ["search for the lowest product with the learned potential PET-MAD and D3(BJ), 2 runs (163 to 173 atoms): 654 to 1,316 s each on 16 vCPUs (AMD EPYC).", "first guesses at the step's saddles with the learned potential PET-MAD and D3(BJ), 2 runs (163 to 173 atoms): 710 to 1,095 s each on 16 vCPUs (AMD EPYC, Intel Xeon).", "relaxations with a learned potential, and not DFT, 3 runs (144 to 163 atoms): 45 to 78 s each on one shared H100.", "checks of the proposed structures with the learned potential PET-MAD and D3(BJ), 3 runs (163 to 173 atoms): 97 to 1,050 s each on 8 vCPUs (AMD EPYC).", "r²SCAN+rVV10 relaxation in our DFT code, with the learned potential PET-MAD choosing the steps, 17 runs (112 to 163 atoms): 40 to 343 s each on 16 vCPUs (AMD EPYC, Intel Xeon, Intel Xeon 6975P-C).", "r²SCAN+rVV10 single point in our DFT code, with a search for lower electronic states, 23 runs (112 to 163 atoms): 43 to 201 s each on 16 vCPUs (AMD EPYC, Intel Xeon, Intel Xeon 6975P-C).", "r²SCAN+rVV10 relaxation of a molecule in our DFT code, with the learned potential PET-MAD choosing the steps (61 atoms): 201 s on 16 vCPUs (AMD EPYC).", "r²SCAN+rVV10 single point of a molecule in our DFT code, with a search for lower electronic states (61 atoms): 147 s on 16 vCPUs (AMD EPYC).", "search for the step's paths with the learned potential PET-MAD and D3(BJ) (163 atoms): 12,946 s on 16 vCPUs (AMD EPYC).", "searches for saddles and their ends with a learned potential, and not DFT, 3 runs (163 atoms): 34 to 316 s each on one shared H100.", "turning groups about their bonds, with no energies: 3 s on 4 vCPUs (Intel Xeon).", "r²SCAN+rVV10 relaxation of a molecule in our DFT code, with the learned potential PET-MAD choosing the steps, 7 runs (3 to 16 atoms): 12 to 115 s each on 8 vCPUs (AMD EPYC, AMD EPYC 9755, Intel Xeon).", "r²SCAN+rVV10 single point of a molecule in our DFT code, with a search for lower electronic states, 7 runs (3 to 16 atoms): 15 to 122 s each on 8 vCPUs (AMD EPYC, AMD EPYC 9755, Intel Xeon).", "r²SCAN+rVV10 search for saddles and their ends in our DFT code, with the learned potential PET-MAD choosing the steps, 2 runs (163 atoms): 498 to 3,642 s each on 16 vCPUs (AMD EPYC).", "rev-vdW-DF2 single point in our DFT code, with a search for lower electronic states, 2 runs (144 to 157 atoms): 102 to 160 s each on 16 vCPUs (AMD EPYC 9755, Intel Xeon).", "RPBE single point in our DFT code, with a search for lower electronic states, 2 runs (144 to 157 atoms): 36 to 41 s each on 16 vCPUs (AMD EPYC).", "HSE06-D3(BJ) single point in our DFT code, with a search for lower electronic states, 2 runs (144 to 157 atoms): 473 to 1,046 s each on 16 vCPUs (Intel Xeon).", "ωB97M-V single point in our DFT code, with a search for lower electronic states, 2 runs (144 to 157 atoms): 661 to 693 s each on 16 vCPUs (AMD EPYC).", "rev-vdW-DF2 single point of a molecule in our DFT code, with a search for lower electronic states, 5 runs (3 to 16 atoms): 10 to 138 s each on 8 vCPUs (AMD EPYC, Intel Xeon).", "RPBE single point of a molecule in our DFT code, with a search for lower electronic states, 5 runs (3 to 16 atoms): 6 to 100 s each on 8 vCPUs (AMD EPYC, Intel Xeon).", "HSE06-D3(BJ) single point of a molecule in our DFT code, with a search for lower electronic states, 5 runs (3 to 16 atoms): 11 to 100 s each on 8 vCPUs (AMD EPYC, AMD EPYC 9755, Intel Xeon).", "ωB97M-V single point of a molecule in our DFT code, with a search for lower electronic states, 5 runs (3 to 16 atoms): 33 to 306 s each on 8 vCPUs (AMD EPYC, Intel Xeon).", "rev-vdW-DF2 single points on 4 structures in our DFT code, with a search for lower electronic states, 2 runs (163 atoms): 355 to 690 s each on 16 vCPUs (AMD EPYC, Intel Xeon).", "RPBE single points on 4 structures in our DFT code, with a search for lower electronic states, 2 runs (163 atoms): 183 to 443 s each on 16 vCPUs (AMD EPYC, Intel Xeon).", "HSE06-D3(BJ) single points on 4 structures in our DFT code, with a search for lower electronic states (163 atoms): 2,649 s on 16 vCPUs (Intel Xeon).", "a run of our DFT code that needed more memory (144 atoms): 637 s on 16 vCPUs (AMD EPYC).", "ωB97M-V single points on 4 structures in our DFT code, with a search for lower electronic states (163 atoms): 4,152 s on 32 vCPUs (AMD EPYC 9755).", "r²SCAN+rVV10 force constants by finite differences in our DFT code, 10 runs (144 to 163 atoms): 617 to 2,272 s each on 16 vCPUs (AMD EPYC, Intel Xeon, Intel Xeon 6975P-C).", "r²SCAN+rVV10 force constants by finite differences in our DFT code, 5 runs (3 to 16 atoms): 35 to 632 s each on 8 vCPUs (AMD EPYC, Intel Xeon).", "search for paths from the adsorbed complex with the learned potential PET-MAD and D3(BJ) (163 atoms): 4,677 s on 8 vCPUs (AMD EPYC).", "r²SCAN+rVV10 search for a saddle in our DFT code, with the learned potential PET-MAD choosing the steps, 2 runs (163 atoms): 167 to 237 s each on 16 vCPUs (AMD EPYC).", "HSE06-D3(BJ) single points on 4 structures in our DFT code, with a search for lower electronic states (163 atoms): 135 s on one H100.", "ωB97M-V single points on 4 structures in our DFT code, with a search for lower electronic states (163 atoms): 176 s on one H100."]}